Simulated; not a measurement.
{"fragment": "Si2Cl6", "formula": "Si2Cl6", "covered_by": "CH3*, 12 in the cell, or 8.8 a nm²", "face": "C54-TiSi₂(111)", "about": "Part of a network of reactions for the thermal atomic layer deposition of TiSi2 on itself. The slab was cut from the crystal at rev-vdW-DF2's lattice (a = 4.805, b = 8.267, c = 8.541 Å), and is 6.9 Å thick, with its lowest 42% of atoms held and Si outermost. In rev-vdW-DF2 it had the lowest surface energy of 26 endings of 9 low-index faces that aren't polar, each in its smallest cell, at chemical potentials midway between those of the film's equilibria with its two neighbouring solids. In rev-vdW-DF2's tests of this slab with Cl, CO and an adatom, a finer k-mesh than the energies' moved an energy of adsorption by up to 0.01 eV (1.1%), a wider cell (where the site was the same) by 0.006 eV (0.5%), and more held layers by 0.04 eV (3.5%), where the percentages are of those energies' mean size. The film is taken to be this form of the crystal, though it may grow in another, or be amorphous.", "method": "Plane-wave PAW DFT in our DFT code. rev-vdW-DF2 made the structures and vibrations, from starts that learned potentials proposed, and r²SCAN+rVV10, optB88-vdW and RPBE are single points on those structures. optB88-vdW is close kin to rev-vdW-DF2, so their agreement shows little. RPBE has no dispersion, so it binds large fragments too weakly, to the slab and to each other. A star marks what is adsorbed. Energies are electronic, with no zero-point energy unless they say so. PET-MAD ran with D3 dispersion. The slab is Ti24Si48, with its lowest 30 atoms held, in a cell of 1.36 nm² by 30 Å, with a dipole correction. Its k-mesh is 2×2 shifted for structures and 3×3 for energies, which are extrapolated from a Gaussian smearing of 0.2 eV. Each energy had a search for lower electronic states. rev-vdW-DF2's also tested for a magnet, and the other methods have spin only where it found one. In a bond or a structure the slab's atoms are marked (s) and the layer's (l), and z is from the slab's highest atom under the layer alone. Atoms count as bonded within 1.22 times the sum of their covalent radii plus 0.1 Å, and hollows of different stacking aren't told apart. Wavenumbers are with the slab held still, so by the reduced mass the stretch of a bond to one of its atoms is too low, by up to about half where that atom is much the lighter. The layer is held still too, so the stretch of a heavy atom's bond to one of its light atoms can be several times too low. The layer's copies are spectators, and whatever the equation names is added to them. Every structure has that same count, which stay whole on the slab but are arranged anew, and its energy is taken against the layer alone, as its own search arranged it, which needn't be the lowest way. What is added can squeeze the spectators into the rest of a small cell, which can cost more than on a wide face at this coverage. Only a metal atom that is added, bare or in a complex, may bond to spectators, and not if one of its ligands is their like. Any other bond to one counts as another species, and so as another step. Whether such a layer would form, or last at a process's temperature, isn't tested here.", "the_layer_alone_in_rev-vdW-DF2": {"copies_by_their_bonds": {"C to 1 Si": 8, "C to 1 Si and 1 Ti; H to 1 Ti": 4}, "it_rebuilds_the_face": "It moves atoms of the slab by up to about 1.4 Å."}, "known_errors": ["Against 9 binding energies of H, O and small molecules on Ru, Rh and Ir, derived from measurements, the mean absolute error was 0.33 eV (29% of the mean size) in rev-vdW-DF2, 0.49 (43%) in r²SCAN+rVV10, 0.33 (29%) in optB88-vdW and 0.29 (25%) in RPBE. In rev-vdW-DF2, all of them were too strong. RPBE's error is mostly that of NH₃ and two alkanes, which it binds too weakly or not at all. In rev-vdW-DF2, 7 differences between them of over 0.2 eV (0.61 on average) were 25% off, and 100% had the right sign. So rev-vdW-DF2 missed our pass mark (0.2 eV and 25%, with differences under 50% off and 85% right in sign). Trends between faces are barely tested. No measured case had a halogen, a precursor or a large ligand, or was on Mo or a compound.", "That check is of clean faces. Among spectators only two values were checked, water's binding among O on Ru and CO's barrier to burning among O on Rh (with 0.44 of a layer, against the measured 0.5), and the mean absolute error was 0.18 eV (20% of the mean size) in rev-vdW-DF2, 0.33 (37%) in r²SCAN+rVV10, 0.18 (21%) in optB88-vdW and 0.27 (30%) in RPBE. These are too few for a pass.", "A lower arrangement may exist. A fragment that is no step's reactant has seldom had such a start.", "Of 161 random states and tops on covered faces, a search twice as long from another seed found one lower by over 0.1 eV for 29 (18%), by 1.12 eV at most, and only a higher one for 25. It found one for 1 of the 2 that had none.", "In 14 random cases with no spin in the narrower cells, VASP's r²SCAN+rVV10 gave the saddles' heights over their two ends within 0.008 eV of this program's on average (1.0% of their mean size), and 0.04 eV at worst."], "search": "The learned potential PET-MAD relaxed 112 starts, and then 64 changes to the lowest. The starts brought the free molecule down onto the layer or into a hole in it, or took its poses from the clean face, so a lower form may lie behind a barrier. Some were set aside, as one of the slab's atoms left its site (26 starts); two spectators came within bonding distance (11 starts); a spectator broke up (2 starts). Another learned potential relaxed the lowest again. DFT relaxed 5 of the proposed structures.", "reaction": "Si2Cl6(g) → Si2Cl6*", "its_energy_eV": {"covered": {"rev-vdW-DF2": -0.43, "r²SCAN+rVV10": -0.45, "optB88-vdW": -0.61, "RPBE": 0.27, "range": "0.88 eV, 200% of their mean size (0.18 eV without RPBE)", "signs": "differ, but only by RPBE's"}, "clean": {"rev-vdW-DF2": -0.49, "r²SCAN+rVV10": -0.5, "optB88-vdW": -0.65, "RPBE": 0.38}}, "rise_from_the_clean_face_eV": {"rev-vdW-DF2": 0.06, "r²SCAN+rVV10": 0.05, "optB88-vdW": 0.03, "RPBE": -0.11, "range": "0.17 eV, of values near zero (0.03 eV without RPBE)", "signs": "differ, but only by RPBE's"}, "in_rev-vdW-DF2": {"bonded": "it lies clear of the slab", "bonded_on_the_clean_face": "no bond to the slab", "bonds_to_the_slab_Å": "none, and the nearest contact is 4.44 Å", "own_bonds_Å": {"Cl1–Si2": 2.05, "Si2–Cl3": 2.05, "Si2–Cl4": 2.05, "Si2–Si5": 2.35, "Si5–Cl6": 2.05, "Si5–Cl7": 2.05, "Si5–Cl8": 2.05}, "bader_charge_e": -0.01, "bader_charges_e": {"Cl1": -0.72, "Si2": 2.15, "Cl3": -0.72, "Cl4": -0.72, "Si5": 2.14, "Cl6": -0.72, "Cl7": -0.72, "Cl8": -0.72}, "work_function_eV": {"the_layer_alone": 3.79, "with_it": 3.77}, "wavenumbers_cm-1": "8 12 20 26 30 33 40 61 65 116 117 123 165 167 197 199 228 330 433 563 566 573 582 593", "to_the_nearest_spectators_Å": ["Cl1–H(l) 2.82", "Cl1–H(l) 3.05", "Cl3–H(l) 3.13"], "structure_Å": "Cl1 0.00 0.00 3.39; Si2 -0.24 1.01 5.16; Cl3 -2.06 1.95 5.17; Cl4 -0.16 -0.33 6.71; Si5 1.47 2.58 5.44; Cl6 3.26 1.70 4.96; Cl7 1.50 3.19 7.40; Cl8 1.18 4.21 4.24; H(l) 2.03 0.40 1.48; H(l) -2.40 1.03 1.82; H(l) -1.89 3.37 2.38"}, "notes_on_the_results": {"doubts": ["Si2Cl6*, with the layer, moves an atom of the slab by about 1.42 Å, so it doesn't simply lie on the face as that was cut."]}, "run_times": ["a search for a fragment's layers with the learned potential PET-MAD (168 atoms): 6,295 s on 16 vCPUs (AMD EPYC).", "anneals by molecular dynamics, and relaxations with a learned potential, and not DFT (120 atoms): 109 s on one shared H100.", "relaxations with a learned potential, and not DFT, 2 runs (120 to 128 atoms): 1 to 2 s each on one shared H100.", "rev-vdW-DF2 relaxation of a slab in our DFT code, 9 runs (120 to 128 atoms): 94 to 882 s each on 16 vCPUs (AMD EPYC, Intel Xeon).", "rev-vdW-DF2 single point on a slab in our DFT code, with a search for lower electronic states, 4 runs (120 to 128 atoms): 69 to 901 s each on 16 vCPUs (AMD EPYC, Intel Xeon).", "a search for a fragment's poses with the learned potential PET-MAD (80 atoms): 564 s on 16 vCPUs (AMD EPYC).", "a search for a fragment's poses among spectators with the learned potential PET-MAD (128 atoms): 965 s on 16 vCPUs (AMD EPYC).", "r²SCAN+rVV10 single point on a slab in our DFT code, with a search for lower electronic states, 2 runs (120 to 128 atoms): 272 to 428 s each on 16 vCPUs (Intel Xeon).", "optB88-vdW single point on a slab in our DFT code, with a search for lower electronic states, 2 runs (120 to 128 atoms): 66 to 151 s each on 16 vCPUs (AMD EPYC, Intel Xeon).", "RPBE single point on a slab in our DFT code, with a search for lower electronic states, 2 runs (120 to 128 atoms): 36 to 52 s each on 16 vCPUs (AMD EPYC).", "rev-vdW-DF2 force constants of an adsorbate by finite differences in our DFT code, 2 runs (128 atoms): 711 to 1,109 s each on 16 vCPUs (Intel Xeon)."]}